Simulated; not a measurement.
{"formula": "C8H8Cl2CoN4", "space_group": "I4_122", "property": "refractive index and optical absorption", "method": {"name": "r²SCAN+rVV10 by independent particles, moved to HSE06's gap, without excitons, local fields, phonons or spin–orbit coupling", "program": "dft", "known_error": "We have no test on magnets, and in our tests on 54 other crystals with direct gaps over 1.2 eV, it missed the refractive index measured below the gap by 3% on average."}, "notes": ["The onsets share the error of HSE06's gap. In our tests on 44 magnetic insulators of 3d metals, HSE06 missed the measured gap, mostly an edge of absorption, by 0.7 eV on average, and was usually too wide.", "Coordinates of k are in the reciprocal axes of the conventional cell.", "The remaining notes are on the crystal's structure and ground state.", "Without a U, the gap in r²SCAN+rVV10 of a compound with moments on an open d shell can be several times too narrow.", "r²SCAN+rVV10 can choose the wrong magnetic order, or give one to a crystal that really has none."], "caution": "Some of these results are doubtful; see the notes after them.", "structure": {"cell": {"a": 7.295, "c": 19.669}, "sites": [["Co", "4a", 0, 0, 0], ["C", "8f", 0.0616, 0.25, 0.125], ["C", "8f", 0.4284, 0.25, 0.125], ["C", "16g", 0.1646, 0.1704, 0.3242], ["N", "16g", 0.146, 0.1598, 0.075], ["H", "8f", 0.5764, 0.25, 0.125], ["H", "8f", 0.9134, 0.25, 0.125], ["H", "16g", 0.0971, 0.1044, 0.2818], ["Cl", "8e", 0.233, 0.767, 0]], "relaxed_in": "r²SCAN+rVV10", "starting_structure": "a measured one from the Crystallography Open Database"}, "values": {"refractive_index_at_long_wavelengths": 1.73, "electronic_permittivity": 3.0, "refractive_index_at_589_nm": 1.77, "refractive_index_at_589_nm_by_polarisation": {"across c": 1.76, "along c": 1.78}, "birefringence_at_long_wavelengths": 0.013, "birefringence_at_589_nm": 0.016, "abbe_number": 30, "onset_of_direct_absorption_at_1_per_μm_eV": 3.85, "onset_above_band_gap_eV": 0.2, "onset_of_direct_absorption_at_10_per_μm_eV": 4.5, "direct_absorption_at_589_nm_per_μm": 0, "efficiency_of_an_ideal_solar_cell_0.5_μm_thick_by_direct_absorption_percent": 0.2}, "ground_state": {"method": "r²SCAN+rVV10", "program": "dft", "energy_above_hull_meV_per_atom": 223, "magnetic_order": "antiferromagnetic"}, "notes_on_the_results": {"notes": ["Every transition is moved up by 2.09 eV, which makes the least direct gap 3.68 eV, as in HSE06. The band gap in HSE06 is 3.64 eV, and without phonons nothing is absorbed between the two.", "The transition across r²SCAN+rVV10's least direct gap, at a point near k = (0.33, 0.33, 0), is forbidden or nearly so: its Kane energy 2|p|²/m is under 0.01 eV. No transition at that point up to 3.0 eV higher has a mean Kane energy of 1 eV.", "Some polarisation reaches 1 per μm at 3.84 eV, but from 3.94 to 4.12 eV none does, and only at 4.17 eV do they all. By axis, it is first reached at 3.84 eV across c and 4.12 eV along c. In between, the strongest absorption falls back to 0.01 per μm, at 3.99 eV.", "Up to 11 eV, the mean ε₂, smoothed, has peaks of 0.96 at 4.7 eV, 1.1 at 5.3 eV, 4.9 at 7.4 eV and 2.5 at 8.7 eV.", "The shift exceeds the gap that it corrects, so the strength of the absorption near the edge is uncertain. Where that absorption is strong, the index is uncertain too, even at long wavelengths. In a magnet one shift for all transitions is crude, and those within an ion's own shell, which colour many such crystals, are missing.", "A weaker band lies below the main absorption, and the onset at 1 per μm may be either's."]}, "run_times": {"this_property": ["HSE06 single point with band energies (46 atoms, 16 k-points, bands at 3 k-points, spin-polarised): 1.9 min on 16 vCPUs (AMD EPYC).", "r²SCAN+rVV10 single point with independent-particle optics, 2 runs (46 atoms, 75 k-points, spin-polarised): 96 s (1 k-point for the optics, 72 empty bands) and 12 min (131 empty bands) on 16 vCPUs (AMD EPYC).", "Together these used 4.2 vCPU-hours."]}}